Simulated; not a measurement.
{"formula": "MgZr2", "space_group": "I4/mmm", "property": "electric field gradients and quadrupole couplings", "method": {"name": "r²SCAN", "program": "dft", "known_error": "In our tests on 74 crystals, 83 quadrupole couplings of various elements lay typically 10% from the measured ones, and within 25% four times in five, though small ones can be far off."}, "notes": ["The gradients are for atoms at rest. Vzz is the tensor's principal value of largest size. A coupling is the size of eQVzz/h, for the isotope's tabulated quadrupole moment Q (Stone, IAEA, INDC(NDS)-0833, 2021)."], "caution": "Some of these results are doubtful; see the notes after them.", "values": {"sites": {"Mg": {"Vzz_1e21_V_per_m2": -1.61, "asymmetry": 0.0, "Vzz_axis": "along c", "isotope": "25Mg", "quadrupole_coupling_size_MHz": 7.76, "highest_NQR_line_MHz": 2.33}, "Zr": {"Vzz_1e21_V_per_m2": -2.03, "asymmetry": 0.0, "isotope": "91Zr", "quadrupole_coupling_size_MHz": 8.64, "highest_NQR_line_MHz": 2.59}}}, "structure": {"cell": {"a": 3.078, "c": 14.725}, "sites": [["Mg", "2a", 0, 0, 0], ["Zr", "4e", 0, 0, 0.3261]], "relaxed_in": "r²SCAN", "starting_structure": "a calculated one from the Alexandria database"}, "ground_state": {"method": "r²SCAN", "program": "dft", "energy_above_hull_meV_per_atom": 13, "magnetic_order": "none"}, "notes_on_the_results": {"notes": ["At Zr, a coarser mesh of k-points may change the gradient by up to a quarter, or by 0.04 × 10²¹ V/m² where it is small.", "The remaining notes are on the crystal's structure and ground state.", "Learned potentials relaxed some other structures of this formula and put them higher, and DFT didn't calculate them, so one may still be lower."]}, "run_times": {"this_property": ["r²SCAN single point with electric field gradients (3 atoms, 15,552 k-points): 11 s on 16 vCPUs (AMD EPYC).", "r²SCAN single point with electric field gradients (3 atoms, 6,561 k-points): 15 s on 4 vCPUs (AMD EPYC).", "Together these used 3.9 vCPU-minutes."]}}